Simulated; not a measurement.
{"kind": "a ferroelectric domain wall in a random alloy", "material": "Zr₀.₈₂₁Ti₀.₁₇₉O₂", "phase": "the polar orthorhombic phase (Pca2₁), with its long axis a, its polar and spacer layers of oxygen stacked along b, and its polar axis c. Its non-polar parent is taken as the cubic fluorite", "condition": "on its own relaxed lattice", "wall": "180° wall on (010), with the tetragonal pattern reversed and the polar layers in register, which is locally Pbca", "domains": "B is A under the operation (a,b,−c) about a cation's site of the cubic fluorite. The tetragonal pattern is the oxygen columns' alternating shift along a.", "route": "As the wall moves, the threefold oxygens pass through the cations' plane, into the next tetrahedron along c. A layer that is half switched shears towards the monoclinic phase, and isn't counted as a form of this wall.", "method": "Plane-wave PAW DFT at 0 K, with no applied field and no zero-point energy, in the DFT code, whose builds are named with the runs below. The main method is r²SCAN+rVV10, on whose forces the structures were relaxed. The periodic cell has 168 sites and two walls, and is 35 Å long. It holds one random arrangement (number 1), with the guests spread evenly over the planes, and its lattice is the single domain's, relaxed in the host's shape. The wall's energy is the mean of four walls, from two cells in which the domains have changed places, so that the alloy's local preference for either domain cancels. One wall was then put at four places, 5.0 Å apart, which climbing elastic bands join. The learned potential PET-MAD proposed starts and steps. It relaxed 6 shaken copies of each single domain, 11 of each place of the wall and several starting paths for each band, and DFT tried the lowest. A copy of a single domain in which a row had reversed wasn't counted, though in a rich alloy one can be lower. The values in r²SCAN, PBEsol, LDA and HSE06 are single points on the main method's structures, stretched as each one's lattice of the pure host is, which tend to agree better than separate relaxations would. In a rich alloy the pure host's stretch leaves the other methods under stress. The DFT code's energies are on a shifted 2×2×1 k-mesh, at a cutoff of 540 eV (510 in HSE06). Its search for lower electronic states was on for each of those points, which were closed shells, without spin.", "numerical_checks": "One arrangement in a small cell is only a sample. Along one series of AlScN the wall's energy strayed from a smooth trend by up to about 20%. Barriers hold only for the cell that is named, since in AlN eight lone defects' effects on one changed by 100% of their mean size, on average, in a cell of twice the area.", "series": ["The 180° wall on (010), with the tetragonal pattern reversed and the polar layers in register, which is locally Pbca, moving so that the threefold oxygens pass through the cations' plane, into the next tetrahedron along c, in ZrO₂ alloyed with Ti, in arrangement 1, changing the share of its Zr that is replaced", "The 180° wall on (010), with the tetragonal pattern reversed and the polar layers in register, which is locally Pbca, moving so that the threefold oxygens pass through the cations' plane, into the next tetrahedron along c, in ZrO₂ with about 19% of its Zr replaced, in arrangement 1, changing the guests"], "lab_check": "No measured wall energy, barrier or binding energy was found for HfO₂ or ZrO₂, so these values are unchecked. Of the first twelve 180° walls calculated in Hf₀.₅Zr₀.₅O₂, the main method's lowest is the one that is locally Pbca, which is the one that has been imaged (PMC8814215). That is a weak test, since earlier calculations agree. A preprint's line scans find more La at two of HfO₂'s walls than in the domains (arXiv:2603.15041), and our mark, set beforehand, was that La paired with a vacancy binds by over 0.05 eV at more than half of the walls. It does so at four of the six that were calculated, one of them by only 0.07 eV, and the other two give no binding, since the vacancy hops. That too is weak, as it tests only a sign, and our rule for telling a hop was settled after those runs.", "wall_energy_mJ_per_m2": {"r²SCAN+rVV10": 15, "r²SCAN": 31, "PBEsol": 15, "LDA": -1, "HSE06": 40}, "mean_barrier_of_the_three_steps_in_both_directions_mJ_per_m2": {"r²SCAN+rVV10": 198, "r²SCAN": 220, "PBEsol": 188, "LDA": 183, "HSE06": 255}, "agreement": "The methods include one that is about zero for the wall's energy, and span 102% of the largest value. The methods agree on the sign of the mean barrier to one step of the wall, and span 28% of the largest value.", "frame": "The wall lies in the xy plane, with the domain A above it and B below, and a step moves it upwards, so that B grows. From the non-polar parent, A's cations are shifted against its anions towards +x, and B's towards −x, and at a 90° wall both towards +z as well. A row is a line of atoms along x.", "steps": [{"band": 1, "cations_beside_the_oxygens_that_move": {"Zr": 7, "Ti": 1}, "barrier_upwards_and_downwards_eV": {"r²SCAN+rVV10": [0.682, 0.818], "r²SCAN": [0.723, 0.956], "PBEsol": [0.666, 0.746], "LDA": [0.687, 0.65], "HSE06": [0.805, 1.14]}}, {"band": 2, "cations_beside_the_oxygens_that_move": {"Zr": 6, "Ti": 2}, "barrier_upwards_and_downwards_eV": {"r²SCAN+rVV10": [0.711, 0.531], "r²SCAN": [0.812, 0.557], "PBEsol": [0.646, 0.518], "LDA": [0.585, 0.546], "HSE06": [0.95, 0.617]}}, {"band": 3, "cations_beside_the_oxygens_that_move": {"Zr": 7, "Ti": 1}, "barrier_upwards_and_downwards_eV": {"r²SCAN+rVV10": [0.54, 0.67], "r²SCAN": [0.6, 0.752], "PBEsol": [0.525, 0.629], "LDA": [0.515, 0.595], "HSE06": [0.696, 0.869]}}], "in_r²SCAN+rVV10": {"lattice_Å": {"a": 5.276, "b": 5.003, "c": 5.04}, "shift_between_the_domains_as_a_share_of_the_pure_host's": 1.081, "wall's_area_in_the_cell_Å2": 53.2, "pure_host's_wall_energy_mJ_per_m2": -23, "bonds_and_charges": {"about": "An ion's neighbours are the counter-ions within 1.27 times the mean of its three shortest bonds.", "in_a_single_domain": {"O": {"least_and_most_Bader_charge": [-1.36, -1.22]}, "Zr": {"ions_by_number_of_neighbours": {"7": 46}, "shortest_mean_longest_bond_Å": [2.0, 2.161, 2.472], "least_and_most_Bader_charge": [2.68, 2.7]}, "Ti": {"ions_by_number_of_neighbours": {"6": 7, "7": 3}, "shortest_mean_longest_bond_Å": [1.849, 2.033, 2.406], "least_and_most_Bader_charge": [2.35, 2.37]}}, "within_2.9_Å_of_the_walls": {"O": {"least_and_most_Bader_charge": [-1.36, -1.25]}, "Zr": {"ions_by_number_of_neighbours": {"7": 16}, "shortest_mean_longest_bond_Å": [1.996, 2.159, 2.275], "least_and_most_Bader_charge": [2.69, 2.69]}}}, "about_the_shift_between_the_domains": "It's the oxygens' travel on this route, which grows as the polar distortion weakens."}, "gap_on_the_k-mesh,_which_misses_Γ,_in_a_single_domain_and_with_the_walls_eV": {"r²SCAN+rVV10": [3.38, 3.35], "HSE06": [4.64, 4.61]}, "structure_in_r²SCAN+rVV10": {"about": "The atoms within 2.9 Å of the plane where the domains were joined, in Å.", "cell": [[5.04, 5.276, 0.0], [-5.04, 5.276, 0.0], [-0.022, -0.02, 34.948]], "atoms": ["O -0.733 1.922 -2.150", "O -3.243 5.943 -2.315", "O -0.837 4.594 -2.872", "O 1.707 3.360 -2.806", "O -0.702 7.246 -2.089", "O -3.263 0.679 -2.142", "O -5.821 4.541 -2.836", "Zr -0.082 0.144 -1.170", "Zr 2.457 2.462 -1.184", "Zr -0.065 5.422 -1.185", "Zr -2.583 2.446 -1.193", "O 1.214 1.339 0.140", "O -1.318 6.510 0.215", "O 1.157 3.880 -0.128", "O 3.661 3.993 -0.153", "O 1.208 6.630 0.233", "O -1.314 1.241 0.213", "O -3.877 3.881 -0.258", "O -1.345 3.989 -0.221", "Zr -0.081 2.772 1.189", "Zr -2.591 5.071 1.134", "Zr -0.090 8.055 1.154", "Zr 2.416 5.098 1.209", "O 0.716 1.951 2.867", "O -1.905 5.952 2.869", "O 0.516 4.624 2.274", "O 3.068 3.279 2.280", "O 0.584 7.206 2.857", "O -1.836 0.676 2.831", "O -4.433 4.562 2.095", "O -1.939 3.288 2.106"]}, "run_times": ["r²SCAN+rVV10 relaxation of the unit cell, with starts or steps proposed by the learned potential PET-MAD, and its Berry phases (12 atoms): 42 s on 8 vCPUs (AMD EPYC).", "r²SCAN+rVV10 relaxations and elastic bands of a clean wall in the DFT code, with starts or steps proposed by the learned potential PET-MAD and a rough term for long-range fields (84 atoms): 971 s on 16 vCPUs (AMD EPYC).", "r²SCAN+rVV10 single points, with a search for lower electronic states, 2 runs (84 to 168 atoms): 196 to 2,590 s each on 16 vCPUs (AMD EPYC, Intel Xeon).", "r²SCAN+rVV10 relaxations of the alloy's two single domains, in the DFT code, with starts or steps proposed by the learned potential PET-MAD (168 atoms): 312 s on 16 vCPUs (AMD EPYC).", "r²SCAN+rVV10 relaxations of the alloy with the wall at one place, in the DFT code, with starts or steps proposed by the learned potential PET-MAD, 5 runs (168 atoms): 212 to 340 s each on 16 vCPUs (Intel Xeon).", "r²SCAN+rVV10 elastic bands of one step of the wall, in the DFT code, with starts or steps proposed by the learned potential PET-MAD, 3 runs (168 atoms): 1,353 to 4,364 s each on 16 vCPUs (AMD EPYC, Intel Xeon).", "r²SCAN relaxation of the unit cell, with starts or steps proposed by the learned potential PET-MAD, and its Berry phases (12 atoms): 49 s on 8 vCPUs (AMD EPYC).", "r²SCAN single points, with a search for lower electronic states (168 atoms): 1,169 s on 16 vCPUs (AMD EPYC).", "PBEsol relaxation of the unit cell, with starts or steps proposed by the learned potential PET-MAD, and its Berry phases (12 atoms): 51 s on 8 vCPUs (AMD EPYC).", "PBEsol single points, with a search for lower electronic states (168 atoms): 218 s on 16 vCPUs (Intel Xeon).", "LDA relaxation of the unit cell, with starts or steps proposed by the learned potential PET-MAD, and its Berry phases (12 atoms): 42 s on 8 vCPUs (AMD EPYC).", "LDA single points, with a search for lower electronic states (168 atoms): 243 s on 16 vCPUs (AMD EPYC).", "HSE06 relaxation of the unit cell, with starts or steps proposed by the learned potential PET-MAD (12 atoms): 51 s on 8 vCPUs (AMD EPYC).", "HSE06 single points, with a search for lower electronic states (168 atoms): 6,389 s on 16 vCPUs (AMD EPYC)."]}